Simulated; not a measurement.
{"material": "amorphous Sn₄₆Ga₂₉Zn₁₆Hf₉ oxide", "family": "amorphous oxide semiconductors", "design": {"base": "Sn", "second": "Zn", "second_percent": 16, "third": "Hf", "third_percent": 9, "fourth": "Ga", "fourth_percent": 29}, "nominal_atomic_percent": {"Ga": 10.76, "Hf": 3.34, "O": 62.89, "Sn": 17.07, "Zn": 5.94}, "method": "One cell of this glass, which learned potentials quenched from the melt and DFT then relaxed. One cell's values scatter about the glass's. Springs kept the hot anions from pairing. So fast a quench leaves more disorder than a real glass has, and the composition may really crystallise or unmix. VASP then calculated the cells in r²SCAN+rVV10 at one k-point, without spin. A cell counts as relaxed if no force is over 0.15 eV/Å. A learned potential proposes how the ions follow a strain or a field, and directions in which it slides are pinned. That can leave one cell's modulus a fifth too high. The moduli are Voigt's averages, an upper bound. Neighbours are counted within 1.32 times the cation's usual distance to its three nearest anions, and their means are over the cations. The mean bond length averages each kind of bond's median. The formation energy is from the elements' crystals and molecules, whose runs had their own cutoff and k-meshes, with no correction. The electrons' responses are plain r²SCAN's. The spectrum is of independent electrons on a finer mesh, with the empty bands raised by HSE06's shift. Tauc's line is fitted where α is 30,000 to 200,000 per cm, and no gap is given where it ends well below the cells' lowest transitions. The index is at 633 nm, from ε∞ in a finite field, with that spectrum's dispersion.", "check_against_measurements": {"summary": "Against measurements on dense films and bulk glasses of oxides and oxynitrides, this method's mean error, and its root-mean-square error in a change, were: density 1% low and 5% (45 cases); Young's modulus 18% low and 21% (29 cases); index 1% high and 3% (34 cases); dielectric constant κ 3% low and 37% (76 cases); Tauc gap 13% low and 23% (31 cases, and 1 with no value). Over amorphous materials of all sorts, they were 1% high and 2% for 50 bond lengths, and 1% high and 13% for 53 coordination numbers. No formation energy or thermal conductivity was compared.", "properties": {"density": {"bar": "met", "least_change_taken_as_resolved": "12%"}, "Young's modulus": {"bar": "missed, with an error in a change of 21% (23% among films), against a bar of 11% and 64% for predicting no change", "least_change_taken_as_resolved": "26%"}, "refractive index": {"bar": "missed, with an error in a change of 4.1% among films, against a bar of 3.5% and 19% for predicting no change", "least_change_taken_as_resolved": "7%"}, "dielectric constant κ": {"bar": "missed, with an error in a change of 37% (45% among films), against a bar of 15% and 90% for predicting no change", "least_change_taken_as_resolved": "57%"}, "mean bond length": {"bar": "missed, with an error in a change of 2.7% among films, against a bar of 2% and 22% for predicting no change", "least_change_taken_as_resolved": "4%"}, "mean coordination number": {"bar": "missed, with an error in a change of 13% (15% among films), against a bar of 10% and 69% for predicting no change", "least_change_taken_as_resolved": "17%"}}}, "atoms_in_the_cell": {"Ga": 10, "Hf": 4, "O": 63, "Sn": 17, "Zn": 6}, "density_g_per_cm3": 6.562, "youngs_modulus_gpa": 132.981, "mean_coordination": 5.378, "mean_bond_length_angstrom": 2.018, "formation_energy_ev_per_atom": -2.016, "bulk_modulus_gpa": 130.184, "shear_modulus_gpa": 50.002, "failures": [], "structure_from_the_learned_potential": {"cubic_cell_side_angstrom": 10.692, "positions_angstrom": {"Ga": [[4.067, 9.286, 7.988], [10.139, 5.82, 3.856], [9.447, 5.579, 9.244], [9.933, 2.881, 2.71], [2.193, 3.772, 1.225], [8.314, 4.964, 1.76], [5.091, 3.738, 3.773], [5.56, 3.464, 0.642], [2.831, 8.733, 1.906], [6.84, 5.881, 7.562]], "Hf": [[5.696, 6.785, 2.256], [1.062, 8.459, 8.986], [7.955, 0.987, 4.429], [1.229, 0.658, 7.373]], "O": [[1.584, 8.292, 0.587], [2.696, 6.374, 5.46], [2.13, 9.233, 3.533], [4.017, 3.107, 5.191], [7.154, 7.889, 1.161], [9.528, 5.631, 0.54], [8.996, 4.31, 3.479], [4.308, 4.089, 10.215], [7.847, 1.072, 8.343], [5.766, 5.408, 3.81], [7.792, 6.526, 9.025], [1.339, 10.404, 9.428], [1.132, 0.36, 1.356], [2.484, 9.845, 7.068], [8.254, 8.829, 7.238], [8.491, 9.385, 4.723], [0.681, 4.675, 4.952], [5.776, 8.504, 8.176], [4.28, 10.477, 9.636], [4.728, 0.367, 7.334], [10.039, 9.174, 2.43], [8.532, 3.809, 9.18], [10.45, 2.048, 8.356], [0.804, 6.419, 2.765], [3.79, 7.279, 2.486], [10.414, 10.026, 7.704], [3.119, 2.171, 1.034], [9.797, 8.738, 9.931], [5.05, 5.784, 7.92], [2.105, 1.39, 3.74], [3.028, 7.757, 8.839], [0.674, 7.779, 7.167], [1.558, 2.479, 6.398], [7.788, 4.659, 6.551], [10.488, 4.8, 7.726], [3.767, 10.272, 1.438], [0.91, 3.491, 2.564], [9.213, 0.624, 10.62], [6.309, 8.19, 3.643], [4.437, 0.339, 4.415], [0.789, 3.451, 10.418], [3.209, 4.274, 3.073], [5.03, 6.949, 0.081], [6.078, 2.59, 7.489], [6.668, 6.843, 5.986], [2.374, 5.495, 0.508], [2.418, 5.091, 8.021], [8.805, 3.05, 1.249], [6.541, 2.479, 4.548], [8.457, 6.597, 3.069], [0.387, 6.566, 9.517], [9.784, 1.227, 3.382], [5.253, 2.572, 2.326], [7.023, 9.963, 9.99], [6.733, 0.118, 5.762], [0.439, 10.325, 5.334], [4.555, 8.581, 6.024], [2.47, 1.833, 8.756], [8.99, 1.945, 5.826], [10.049, 6.859, 5.368], [7.44, 10.67, 2.61], [6.283, 1.921, 10.605], [6.541, 4.945, 1.318]], "Sn": [[9.96, 8.807, 6.042], [9.692, 2.498, 10.211], [1.017, 5.94, 6.521], [0.661, 6.5, 0.801], [2.665, 0.653, 10.514], [5.832, 0.987, 8.891], [2.017, 3.24, 4.528], [8.76, 10.074, 8.852], [0.642, 10.601, 3.327], [8.114, 8.702, 2.814], [6.536, 7.97, 9.93], [3.855, 1.12, 2.693], [6.591, 8.819, 5.887], [3.75, 5.878, 9.512], [8.178, 2.861, 7.337], [1.327, 3.459, 8.371], [5.225, 1.59, 5.867]], "Zn": [[10.483, 9.878, 0.642], [2.623, 6.135, 3.551], [7.396, 0.619, 0.862], [3.167, 9.578, 5.137], [7.503, 5.534, 4.75], [4.355, 6.644, 6.337]]}}, "structure_relaxed_by_dft": {"cubic_cell_side_angstrom": 10.692, "positions_angstrom": {"Ga": [[4.069, 9.284, 7.982], [10.139, 5.83, 3.857], [9.449, 5.578, 9.246], [9.92, 2.885, 2.731], [2.2, 3.781, 1.24], [8.31, 4.98, 1.77], [5.103, 3.738, 3.772], [5.559, 3.465, 0.642], [2.839, 8.729, 1.895], [6.836, 5.867, 7.569]], "Hf": [[5.702, 6.788, 2.256], [1.066, 8.466, 8.975], [7.962, 0.976, 4.43], [1.214, 0.669, 7.373]], "O": [[1.578, 8.306, 0.573], [2.701, 6.35, 5.463], [2.133, 9.231, 3.528], [4.016, 3.107, 5.194], [7.152, 7.896, 1.163], [9.53, 5.627, 0.536], [8.974, 4.312, 3.51], [4.295, 4.094, 10.225], [7.834, 1.049, 8.318], [5.772, 5.417, 3.816], [7.791, 6.525, 9.032], [1.329, 10.417, 9.424], [1.127, 0.371, 1.355], [2.478, 9.858, 7.073], [8.251, 8.819, 7.225], [8.505, 9.399, 4.716], [0.675, 4.679, 4.958], [5.786, 8.505, 8.173], [4.278, 10.48, 9.639], [4.727, 0.372, 7.333], [10.044, 9.18, 2.421], [8.538, 3.797, 9.191], [10.45, 2.042, 8.361], [0.807, 6.424, 2.758], [3.796, 7.269, 2.483], [10.411, 10.016, 7.702], [3.125, 2.174, 1.037], [9.793, 8.728, 9.921], [5.042, 5.775, 7.926], [2.099, 1.397, 3.737], [3.026, 7.765, 8.841], [0.698, 7.785, 7.148], [1.556, 2.49, 6.399], [7.808, 4.649, 6.566], [10.487, 4.794, 7.729], [3.776, 10.276, 1.44], [0.899, 3.5, 2.577], [9.215, 0.622, 10.611], [6.318, 8.197, 3.65], [4.428, 0.347, 4.424], [0.796, 3.451, 10.424], [3.212, 4.266, 3.063], [5.026, 6.961, 0.085], [6.081, 2.599, 7.495], [6.662, 6.826, 5.984], [2.364, 5.503, 0.501], [2.415, 5.097, 8.03], [8.798, 3.059, 1.258], [6.552, 2.482, 4.549], [8.471, 6.608, 3.048], [0.392, 6.573, 9.501], [9.782, 1.22, 3.392], [5.269, 2.565, 2.322], [7.017, 9.962, 9.993], [6.724, 0.103, 5.748], [0.445, 10.322, 5.333], [4.548, 8.577, 6.024], [2.471, 1.832, 8.759], [8.999, 1.935, 5.829], [10.029, 6.86, 5.378], [7.434, 10.676, 2.61], [6.297, 1.929, 10.593], [6.531, 4.956, 1.319]], "Sn": [[9.958, 8.807, 6.039], [9.704, 2.499, 10.229], [1.024, 5.935, 6.532], [0.654, 6.513, 0.793], [2.663, 0.656, 10.518], [5.83, 0.986, 8.891], [2.018, 3.247, 4.53], [8.75, 10.062, 8.846], [0.645, 10.602, 3.325], [8.12, 8.71, 2.806], [6.539, 7.968, 9.929], [3.857, 1.123, 2.698], [6.582, 8.804, 5.87], [3.746, 5.886, 9.516], [8.193, 2.849, 7.348], [1.333, 3.459, 8.377], [5.232, 1.596, 5.87]], "Zn": [[10.485, 9.876, 0.629], [2.619, 6.142, 3.552], [7.399, 0.627, 0.863], [3.15, 9.58, 5.146], [7.513, 5.488, 4.767], [4.369, 6.634, 6.321]]}}, "run_times": ["melt and quench on the learned potential PET-MAD-S 1.6 (with VASP's single points, to correct its pressure), 6 runs (97 to 102 atoms): 1,938 to 6,795 s each on 16 vCPUs (AMD EPYC, Intel Xeon).", "r²SCAN+rVV10 relaxation in VASP, 6 runs (97 to 102 atoms): 887 to 4,970 s each on 16 vCPUs (AMD EPYC, Intel Xeon).", "r²SCAN response to a field in VASP, 4 runs (97 to 102 atoms): 1,161 to 4,110 s each on 16 vCPUs (AMD EPYC, Intel Xeon).", "r²SCAN+rVV10 force constants in VASP, 4 runs (97 to 102 atoms): 1,932 to 11,087 s each on 16 vCPUs (AMD EPYC, Intel Xeon).", "r²SCAN+rVV10 elastic constants in VASP, 6 runs (97 to 102 atoms): 3,012 to 7,958 s each on 16 vCPUs (AMD EPYC).", "HSE06 levels in VASP, 4 runs (97 to 102 atoms): 243 to 370 s each on 16 vCPUs (AMD EPYC, Intel Xeon).", "r²SCAN optical spectrum in VASP, 4 runs (97 to 102 atoms): 1,784 to 3,222 s each on 16 vCPUs (AMD EPYC)."]}